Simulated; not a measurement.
{"formula": "Gd3CdAlS7", "space_group": "P6_3", "property": "surface energy and band edges", "of": {"face": "(1 0 -1 1)", "terminations": ["S, with S at 0.72 Å and Gd at 0.90 Å beneath it as cut", "2 S, with Gd at 0.32 Å beneath it as cut"]}, "method": {"name": "r²SCAN on a slab", "program": "dft"}, "notes": ["The cut parts a slightly buckled plane of atoms, and a face that ends in the whole plane can have very different values.", "The cut breaks 10.6 Gd–S (2.78 to 3.05 Å), 2.9 Cd–S (2.62 to 2.75 Å) and 1.0 Al–S (2.26 Å) bonds per nm², besides 1.9 Gd–Cd (3.46 Å) and 1.0 Cd–Cd (3.13 Å) contacts, for the two new faces together.", "The slab's two sides differ, so its energy and stress are their means, and any pair of numbers is in the order of the terminations.", "The slab is bare and stoichiometric. A learned potential (PET-OMat, with Tb for Gd) chose its cut and starting positions, from which r²SCAN relaxed it, with its middle held.", "The remaining notes are on the crystal's structure and ground state.", "The gap in r²SCAN is typically 20 to 30% too narrow, by our tests.", "r²SCAN can choose the wrong magnetic order, or give one to a crystal that really has none."], "caution": "Some of these results are doubtful; see the notes after them.", "structure": {"cell": {"a": 9.806, "c": 6.263}, "sites": [["Gd", "6c", 0.1525, 0.3818, 0], ["Cd", "2a", 0, 0, 0.316], ["Al", "2b", "1/3", "2/3", 0.4234], ["S", "2b", "1/3", "2/3", 0.7835], ["S", "6c", 0.0957, 0.5734, 0.2683], ["S", "6c", 0.1104, 0.2556, 0.5837]], "relaxed_in": "r²SCAN", "starting_structure": "a calculated one from the Materials Project", "slab": {"atoms": 96, "thickness_A": 20.2, "surface_cell": {"a": 9.81, "b": 11.64, "gamma": 65.1}}}, "values": {"mean_surface_energy_J_per_m2": null, "ionisation_energy_eV": null, "electron_affinity_eV": null}, "ground_state": {"method": "r²SCAN", "program": "dft", "energy_above_hull_meV_per_atom": 46, "magnetic_order": "antiferromagnetic", "kind_of_order_is_decided_in_this_method": false}, "notes_on_the_results": {"notes": ["More than 3.5 Å below the face, neighbouring atoms move 0.5 Å against each other as the slab relaxes, so it may no longer be a piece of this crystal. So its figures are unreliable, and none is given as a value.", "The remaining notes are on the crystal's structure and ground state.", "The magnetic order is undecided, since the lowest states are too close to rank with confidence."], "on_the_method": {"known_error": "None applies, since it gives no value."}}, "run_times": {"this_property": ["The learned potential PET-OMat, first guess at the structure, which DFT may not use (24 atoms): 8 s on 4 vCPUs (AMD EPYC).", "The learned potential PET-OMat, screening and relaxations of candidate slabs, 6 runs: from 58 s (at most 96 atoms, 1 face) to 4.9 min (at most 96 atoms, 13 faces) on 16 vCPUs, summing to 18 min.", "r²SCAN single point, 19 runs (spin-polarised): from 15 s (24 atoms, 30 k-points) to 6.7 min (120 atoms, 8 k-points, cell with vacuum) on 16 vCPUs, summing to 59 min.", "r²SCAN single point, 2 runs (24 atoms, spin-polarised): 60 s (42 k-points) and 63 s (36 k-points) on 4 vCPUs.", "r²SCAN single point, 3 runs (spin-polarised, cell with vacuum): from 12 min to 18 min (both of those: 96 atoms, 30 k-points) on 32 vCPUs (Intel Xeon), summing to 48 min.", "r²SCAN single point (48 atoms, 12 k-points, spin-polarised, cell with vacuum): 5 s on one H100 GPU.", "r²SCAN relaxation in a fixed cell (48 atoms, 6 k-points, spin-polarised, cell with vacuum, 5 steps): 6 s on one H100 GPU.", "r²SCAN relaxation in a fixed cell, 7 runs (spin-polarised, cell with vacuum): from 68 s (72 atoms, 3 k-points, 5 steps) to 11 min (96 atoms, 4 k-points, 7 steps) on 16 vCPUs, summing to 37 min.", "r²SCAN single point with band energies, 5 runs (spin-polarised): from 48 s (24 atoms, 36 k-points, bands at 1 k-point) to 26 min (120 atoms, 8 k-points, bands at 17 k-points, cell with vacuum) on 16 vCPUs (Intel Xeon), summing to 65 min.", "HSE06 single point with band energies (24 atoms, 16 k-points, bands at 4 k-points, spin-polarised): 1.8 min on 32 vCPUs (AMD EPYC).", "HSE06 single point, 2 runs (spin-polarised, cell with vacuum): 4.9 min (48 atoms, 4 k-points) and 6.4 min (72 atoms, 2 k-points) on 16 vCPUs (Intel Xeon).", "Together these used 77 vCPU-hours and 11 s of an H100.", "These runs were for 7 cuts of its faces together."]}}